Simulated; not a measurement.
{"title": "As₄(g) → As₄*, on GaAs(110)", "sort": "adsorption of a growth species", "process": "epitaxy on GaAs from the vapour, or its doping, pretreatment or contamination", "equation": "As₄(g) → As₄*", "surface": "GaAs(110): unreconstructed, and the face of cleavage rather than the usual one of growth. It is clean. In the equation, * marks a group on the surface.", "molecules": ["tetraarsenic"], "series": [{"series": "adsorption of a growth species, as the reaction changes (crystal: GaAs; face: (110); cover: none)", "what_changes": "the reaction", "here": "As₄(g) → As₄*"}, {"series": "adsorption of a growth species, as the face changes (reaction: As₄(g) → As₄*; crystal: GaAs; cover: none)", "what_changes": "the face", "here": "(110)"}, {"series": "adsorption of a growth species, as the crystal changes (reaction: As₄(g) → As₄*; face: (110); cover: none)", "what_changes": "the crystal", "here": "GaAs"}], "method": {"slab": "The slab has 5 atomic layers, and was built at the bulk's r²SCAN+rVV10 lattice constants. Its lowest layer is held, as is the underside's ending of H. The top's reconstruction and cover were chosen, and weren't tested against others. For this record DFT relaxed all but the 24 held atoms of the slab's 72 (Ga₃₀As₃₀H₁₂), in a periodic cell of 11.98 by 11.30 Å at 90° (1.35 nm²) that is 25 Å high.", "dft": "Plane-wave PAW DFT in our DFT code, with a cutoff of 510 eV (around which the plane waves fade out), a 2×2 mesh of k-points shifted from Γ by 0.5 and 0.5 of a step, Gaussian smearing of 0.02 eV and a dipole correction. Each gas is one molecule in a box, at the same cutoff. Structures were converged on r²SCAN+rVV10's own forces, to 0.03 eV/Å unless a doubt says otherwise, by our optimiser, in which a learned potential only chooses the next point. Each energy is then a single point with a search for lower electronic states, magnetic ones included. The values in HSE06-D3(BJ), rev-vdW-DF2, RPBE and ωB97M-V are such single points on r²SCAN+rVV10's structures, and not those methods' own minima or saddles. RPBE has no dispersion term, so can put a state that dispersion binds, as it does a large adsorbed molecule, far too high. The values on a finer k-mesh are single points on the same structures. VASP 6.6.1 repeated r²SCAN+rVV10's single points, with its own PAW datasets and a cutoff of 600 eV.", "search": "Where a state's sites or forms were searched, that was done with the potential PET-MAD (PET-MAD-S 1.6, learned from r²SCAN without spin), with D3(BJ) added. DFT relaxed the lowest few, and its lowest is given, passing over any that were seen to have split or swapped atoms. A lower form may exist."}, "known_errors": ["This sort of step hasn't been checked against measurements. Where 17 of our saddles' energies from the gas were set against experiments, mostly for small molecules on silicon and metals, r²SCAN+rVV10 was off by 0.38 eV on average (70% of their mean size), and too low in 16. On the same structures the error was 0.30 eV (55%) in rev-vdW-DF2, 0.28 eV (51%) in RPBE.", "On our structures, mostly of non-metals, VASP's single points repeated 133 of r²SCAN+rVV10's barriers to 0.008 eV on average (1% of their mean size), and 159 reaction energies to 0.012 eV (1%). A finer k-mesh moved such values by under 0.01 eV on average (under 1%), and by 0.17 eV at most.", "Energies are electronic ones, extrapolated to no smearing, with no zero-point, thermal or entropy terms and no spin–orbit coupling. They hold for this slab and coverage, and the slab's size wasn't varied for this case."], "values": [{"quantity": "adsorption energy", "definition": "The energy with the molecule in the lowest place that was found, less that of the surface and the molecule apart, so it's negative where it binds. No path from the gas was calculated.", "eV": {"r²SCAN+rVV10": -0.72, "HSE06-D3(BJ)": -1.15, "rev-vdW-DF2": -0.68, "RPBE": 0.17, "ωB97M-V": -0.75, "r²SCAN+rVV10 on a finer k-mesh": -0.72, "r²SCAN+rVV10 in VASP": -0.74}, "agreement": "The slab's 4 methods with dispersion agree on the sign, and span 0.47 eV, or 65% of r²SCAN+rVV10's value. RPBE, without dispersion, has the opposite sign to r²SCAN+rVV10."}], "states": {"about": "All of these are r²SCAN+rVV10's, unless a key names another method. An atom's number is its place in the cell, and a bonded neighbour is any atom within about 1.3 times the sum of the covalent radii, which at a saddle can be a mere contact. Bader's charges are left out where their basins were doubtful, and on a slab with covalent bonds between like atoms, where their signs can mislead. Löwdin's are on another scale, and are too positive by the electrons that their orbitals miss, as their mean shows. A slab's gap and edges are those of the whole thin slab at its k-points, surface states and underside included, so they aren't the material's own. Those points omit Γ, so they can overstate even the slab's gap, and serve only to compare states. Where a molecule has no bound empty level, its LUMO is a state of its box. The dipole is the whole cell's, and is positive where its positive end is on top.", "each": [{"state": "the surface", "formula": "Ga₃₀As₃₀H₁₂", "forms_relaxed_by_dft": 1, "loewdin_charges_e": {"mean of all atoms": 0.03}, "gap_eV": {"r²SCAN+rVV10": 1.73, "HSE06-D3(BJ)": 2.12}, "band_edges_from_the_vacuum_eV": {"r²SCAN+rVV10": {"highest_filled": -5.48, "lowest_empty": -3.75}, "HSE06-D3(BJ)": {"highest_filled": -5.66, "lowest_empty": -3.54}}, "dipole_e_Å": -0.12}, {"state": "As₄ in the gas", "formula": "As₄", "bonded_neighbours_Å": {"As1": "As2 2.42, As4 2.42, As3 2.42", "As2": "As1 2.42, As3 2.42, As4 2.42"}, "loewdin_charges_e": {"As1": 0.07, "As2": 0.07, "mean of all atoms": 0.07}, "homo_lumo_gap_eV": {"r²SCAN+rVV10": 4.6, "HSE06-D3(BJ)": 5.15}}, {"state": "As₄ on the surface", "formula": "Ga₃₀As₃₄H₁₂", "forms_relaxed_by_dft": 2, "bonded_neighbours_Å": {"As73": "As76 2.42, As75 2.43, As74 2.47, Ga6 3.09", "As74": "As76 2.42, As75 2.43, As73 2.47"}, "loewdin_charges_e": {"As73": 0.15, "As74": 0.15, "mean of all atoms": 0.03}, "gap_eV": {"r²SCAN+rVV10": 1.76, "HSE06-D3(BJ)": 2.14}, "band_edges_from_the_vacuum_eV": {"r²SCAN+rVV10": {"highest_filled": -5.16, "lowest_empty": -3.41}, "HSE06-D3(BJ)": {"highest_filled": -5.34, "lowest_empty": -3.2}}, "dipole_e_Å": 0.12, "positions_Å": "Ga6 9.98 2.45 15.00; As73 8.75 3.95 17.40; As74 11.22 3.95 17.41; As75 9.98 2.84 19.18; As76 9.98 5.29 18.99"}]}, "run_times": ["relaxations with the learned potential PET-MAD and D3(BJ) (76 atoms): 92 s on 8 vCPUs (Intel Xeon).", "r²SCAN+rVV10 relaxation in our DFT code, with the learned potential PET-MAD choosing the steps, 3 runs (72 to 76 atoms): 65 to 113 s each on 16 vCPUs (AMD EPYC).", "r²SCAN+rVV10 single point in our DFT code, with a search for lower electronic states, 3 runs (72 to 76 atoms): 103 to 389 s each on 16 vCPUs (AMD EPYC, Intel Xeon).", "rev-vdW-DF2 single point in our DFT code, with a search for lower electronic states, 2 runs (72 to 76 atoms): 81 to 111 s each on 16 vCPUs (AMD EPYC, Intel Xeon).", "RPBE single point in our DFT code, with a search for lower electronic states, 2 runs (72 to 76 atoms): 52 to 148 s each on 16 vCPUs (AMD EPYC, Intel Xeon).", "HSE06-D3(BJ) single point in our DFT code, with a search for lower electronic states (72 atoms): 22 s on one H200.", "ωB97M-V single point in our DFT code, with a search for lower electronic states (72 atoms): 61 s on one H200.", "r²SCAN+rVV10 single point in our DFT code, with a search for lower electronic states, 2 runs (72 to 76 atoms): 155 to 192 s each on 32 vCPUs (AMD EPYC).", "r²SCAN+rVV10 relaxation of a molecule in our DFT code, with the learned potential PET-MAD choosing the steps (4 atoms): 13 s on 8 vCPUs (AMD EPYC).", "r²SCAN+rVV10 single point of a molecule in our DFT code, with a search for lower electronic states, 2 runs (4 atoms): 13 to 14 s each on 8 vCPUs (AMD EPYC).", "rev-vdW-DF2 single point of a molecule in our DFT code, with a search for lower electronic states (4 atoms): 10 s on 8 vCPUs (AMD EPYC).", "RPBE single point of a molecule in our DFT code, with a search for lower electronic states (4 atoms): 6 s on 8 vCPUs (AMD EPYC).", "HSE06-D3(BJ) single point of a molecule in our DFT code, with a search for lower electronic states (4 atoms): 14 s on 8 vCPUs (AMD EPYC).", "ωB97M-V single point of a molecule in our DFT code, with a search for lower electronic states (4 atoms): 32 s on 8 vCPUs (AMD EPYC).", "HSE06-D3(BJ) single point in our DFT code, with a search for lower electronic states (76 atoms): 24 s on one H100.", "ωB97M-V single point in our DFT code, with a search for lower electronic states (76 atoms): 59 s on one H100."]}